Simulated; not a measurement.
{"formula": "CuVF6", "space_group": "I4/mmm", "property": "magnetic ordering temperature, exchange couplings and magnons", "method": {"name": "r²SCAN fit to collinear orders' energies, with a classical Monte Carlo", "program": "The DFT code and UppASD 6.0.2", "known_error": "On insulators in our tests, it came within a quarter of the measured ordering temperature for 8 of 17, and was mostly too high."}, "notes": ["The couplings are from the energies of collinear orders, with the relaxed crystal held. 12 runs were made, in cells of up to 32 atoms. The k-meshes have 48 to 96 points.", "The Curie–Weiss temperature is much rougher than an ordering temperature, and can have the wrong sign where couplings compete.", "With the same couplings, quantum spins S would have mean-field and Curie–Weiss temperatures (S + 1)/S times as large as these classical ones.", "The remaining notes are on the crystal's structure and ground state.", "r²SCAN can choose the wrong magnetic order, or give one to a crystal that really has none."], "caution": "Some of these results are doubtful; see the notes after them.", "structure": {"cell": {"a": 5.342, "c": 8.092}, "sites": [["Cu", "2a", 0, 0, 0], ["V", "2b", 0, 0, 0.5], ["F", "4e", 0, 0, 0.2805], ["F", "8h", 0.2509, 0.2509, 0]], "relaxed_in": "r²SCAN", "starting_structure": "a calculated one from the Open Quantum Materials Database"}, "values": {"neel_temperature_K": null}, "ground_state": {"method": "r²SCAN", "program": "dft", "energy_above_hull_meV_per_atom": 33, "magnetic_order": "antiferromagnetic"}, "notes_on_the_results": {"notes": ["This fit gave KCuF₃ five times its measured temperature, so with spins on Cu none of the figures below is given as a value.", "They are fitted to E = −Σ J e·e over pairs of unit vectors, so a positive J favours parallel spins. There are 7 couplings, out to 6.7 Å, which take in those of longer bonds. Of the couplings, 1 is too small to tell from none, and taken as none. The fit misses the energies by 0.00 meV per spin, where those energies span 9.9 meV per spin. The spins are Cu 1.0 and V 1.0 μB, by the orders' net moments.", "The chief couplings in meV, each with the first atom's number of such neighbours and how their spins lie: Cu–V +2.09 (4 at 3.78 Å, parallel), −0.79 (2 at 4.05 Å, opposed); Cu–Cu −0.05 (4 at 5.34 Å, parallel), +0.04 (8 at 5.53 Å, opposed); V–V −0.06 (4 at 5.34 Å, parallel), 0.00 (8 at 5.53 Å, opposed).", "All of one atom's couplings add up to: Cu +9.45, V +9.69 meV. In such a sum each counts as positive where it favours this order. In the model, parallel spins lie 1.4 meV per spin above this order, with the structure held.", "In the model this order is stable against every small turn, so no spiral, canting or other order lies lower.", "In a classical Monte Carlo (UppASD) it orders at 25 K, against 37 K in mean field. The Curie–Weiss temperature is +26 K for these classical spins.", "Magnons, by UppASD's linear spin-wave theory without anisotropy: their band is 36 meV wide, and long waves travel at 2.7 km/s in the fastest direction and 1.8 in the slowest.", "The remaining notes are on the crystal's structure and ground state.", "The crystal's relaxation began in space group Fm-3m with 8 atoms in the primitive cell, and didn't keep that symmetry.", "The crystal lies 33 meV per atom above another structure of this formula, one from OQMD in space group P-1.", "Without a U, the gap in r²SCAN of a compound with moments on an open d shell can be several times too narrow."]}, "run_times": {"this_property": ["r²SCAN single point, 6 runs (16 atoms, 96 k-points, spin-polarised): 8 to 34 s each on 4 vCPUs, summing to 1.7 min.", "r²SCAN single point, 6 runs (32 atoms, 48 k-points, spin-polarised): 7 to 54 s each on 16 vCPUs, summing to 1.9 min.", "UppASD, classical Heisenberg Monte Carlo temperature scan with the model's ground state and spin waves (4 spins and 36 couplings per cell, supercells of some thousands of spins): 21 s on 16 vCPUs (Intel Xeon).", "Together these used 43 vCPU-minutes."]}}